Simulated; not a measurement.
{"formula": "Cu2AlBSe4", "space_group": "I-4", "property": "point defect", "of": {"defect": "interstitial H"}, "method": {"name": "HSE06 supercell at one k-point, with the atoms held where r²SCAN left them after a search in PBEsol, and corrected for its size", "program": "VASP 6.6.1, with our DFT code for the band gap and the permittivities, and pydefect 0.10.1 for the correction", "known_error": "Hydrogen's levels were 0.09 eV from measured ones on average in eight semiconductors."}, "notes": ["Charges from +1 to −1 were calculated, in a supercell of 48 atoms whose images lie 10.0 Å apart. There, at one mean-value k-point, away from Γ, VASP relaxed eleven defect structures with PBEsol, and then, with r²SCAN, the best at each charge that the defect held. A relaxation stops, often at its first step in the second functional, once it is predicted to gain under 4 meV more in the first or 8 meV in the second, and that gain is counted. One that runs out of steps may have up to 50 meV left. The size correction (after Kumagai and Oba) uses a static permittivity of 9.5.", "Only its likeliest places were calculated, so a lower one may have been missed. Only the nearest neighbours are listed, so longer bonds may be left out.", "The remaining notes are on the crystal's structure and ground state.", "r²SCAN puts Cu's and Ag's filled d levels too high, so such a compound's gap is typically 0.6 to 1.1 eV too narrow, and can close."], "caution": "Some of these results are doubtful; see the notes after them.", "values": {"host_band_gap_eV": 2.64, "stable_charges": [1, -1], "transition_levels": [{"charges": "+1/-1", "above_valence_band_eV": 0.63, "below_conduction_band_eV": 2.0}]}, "structure": {"cell": {"a": 5.424, "c": 10.442}, "sites": [["Cu", "2a", 0, 0, 0], ["Cu", "2c", 0, 0.5, 0.25], ["Al", "2b", 0, 0, 0.5], ["B", "2d", 0, 0.5, 0.75], ["Se", "8g", 0.222, 0.2754, 0.8645]], "relaxed_in": "r²SCAN", "starting_structure": "a calculated one from the Open Quantum Materials Database"}, "ground_state": {"method": "r²SCAN", "program": "our DFT code", "energy_above_hull_meV_per_atom": 35, "magnetic_order": "none"}, "notes_on_the_results": {"notes": ["VASP then ran HSE06 on four of the defect's structures and on the perfect cell, with the atoms held. Those are the states that were stable in r²SCAN or might become so, and the hybrid hasn't tested any other charge. The valence-band top is the perfect cell's highest level, moved by r²SCAN's step from its k-point to the true top, and the gap of 2.6 eV is HSE06's by our DFT code.", "As the Fermi level rises through the gap, the defect's charge goes from +1 to −1. (+1/−1) lies 0.63 eV above the valence-band top and 2.00 eV below the conduction-band bottom. It takes more than one electron at once (negative U), and there the charge 0 lies 0.37 eV higher.", "Counting from the valence-band top, the study from r²SCAN's energies, in the same gap, has (+1/−1) at 0.62 eV.", "At a charge of +1, it has 1 Se at 1.54 Å and 1 Cu at 1.78 Å. At a charge of −1, it has 1 B at 1.19 Å, and one B atom has moved 1.1 Å towards it.", "HSE06 often makes so wide a gap too narrow, by a few tenths of an eV or, in the widest, by over 2 eV, so levels may lie further from one edge or both than is given, and one just inside the true gap may be missed."]}, "run_times": {"this_property": ["Our DFT code, r²SCAN single point (8 atoms, 75 k-points): 7 s on 4 vCPUs (AMD EPYC).", "Our DFT code, HSE06 single point with band energies (8 atoms, 75 k-points, bands at 3 k-points): 53 s on 16 vCPUs (AMD EPYC).", "Our DFT code, r²SCAN single point with band energies (8 atoms, 128 k-points, bands at 4 k-points): 8 s on 4 vCPUs (AMD EPYC).", "Our DFT code, r²SCAN DFPT Γ-point phonons, permittivity and Born charges with their ground state (8 atoms, 5×5×5 k-mesh, further k-points of its own for the field's response): 35 s on 16 vCPUs (AMD EPYC).", "pydefect, finite-size charge corrections, 18 runs: 2 to 3 s each on 4 vCPUs (AMD EPYC), summing to 37 s.", "Its runs, timed or not, include those on the perfect crystal, and the semilocal search for the defect's structures."]}}